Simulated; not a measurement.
{"formula": "NaCuTe2Se4", "space_group": "I-42m", "property": "band gap", "method": {"name": "HSE06, without phonons or spin–orbit coupling, but for the values that name the coupling", "program": "dft", "known_error": "In our tests HSE06 closed several narrow gaps, of up to 0.3 eV, and an optical one of 0.75 eV. A zero can also be false where the real crystal has a lower symmetry."}, "notes": ["The calculation keeps the crystal's symmetry, so it could miss a gap that needs orbitals or charges to order, or atoms to pair."], "structure": {"cell": {"a": 7.111, "c": 8.286}, "sites": [["Na", "2a", 0, 0, 0], ["Cu", "2b", 0, 0, 0.5], ["Te", "4d", 0, 0.5, 0.25], ["Se", "8i", 0.2139, 0.2139, 0.3707]], "relaxed_in": "r²SCAN+rVV10", "starting_structure": "a calculated one from the Alexandria database"}, "values": {"band_gap_eV": 0.0, "band_gap_with_spin_orbit_eV": 0.0}, "ground_state": {"method": "r²SCAN+rVV10", "program": "dft", "energy_above_hull_meV_per_atom": 88, "band_gap_eV": 0.0, "band_gap_with_spin_orbit_eV": 0.0, "magnetic_order": "none"}, "notes_on_the_results": {"notes": ["When HSE06 is made self-consistent with spin–orbit coupling, there is still no gap."]}, "run_times": {"this_property": ["HSE06 single point with band energies (8 atoms, 4×4×4 k-mesh, bands at 4 k-points): 48 s on 16 vCPUs (Intel Xeon).", "HSE06 single point (8 atoms, 4×4×4 k-mesh): 25 s on 16 vCPUs (Intel Xeon).", "r²SCAN+SOC single point with band energies (8 atoms, 5×5×5 k-mesh, with a search for the band edges over many further k-points): 19 s on 16 vCPUs (Intel Xeon).", "HSE06+SOC single point with band energies (8 atoms, 4×4×4 k-mesh, bands at 3 k-points): 3.9 min on 32 vCPUs (Intel Xeon).", "r²SCAN single point, 2 runs (8 atoms): 9 s (75 k-points) and 31 s (432 k-points) on 4 vCPUs (Intel Xeon).", "r²SCAN single point with band energies (8 atoms, 6×6×6 k-mesh, bands at 106 k-points): 43 s on 4 vCPUs (Intel Xeon).", "Together these used 2.6 vCPU-hours."]}}